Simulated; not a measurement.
{"formula": "PrAu2In", "space_group": "Fm-3m", "property": "Bader charges", "method": {"name": "r²SCAN, with Bader's analysis of the density", "program": "our DFT code", "known_error": "In our tests on ten compounds of lanthanides with 4f in the core, our DFT code's charge on the lanthanide was 0.03 to 0.08 e higher than VASP's, and no other element's differed by more."}, "notes": ["A Bader charge is not an oxidation state: in a salt it's usually smaller, and in an alloy it also counts how the atoms share the space.", "Our own script averages the atoms' charges, and gives any maximum of the density on a bond between two like atoms of a non-metal or metalloid to those atoms.", "Electrons between the atoms, as in an electride, count as an atom's unless the density has a maximum there.", "The values leave out spin–orbit coupling.", "The remaining notes are on the crystal's structure and ground state.", "Pr is calculated as trivalent, with its 4f electrons held in the core, so their moment and levels are left out. Its PAW file is pslibrary's, regenerated with an added f projector that was set by agreement with VASP.", "The ground state's values with spin–orbit coupling are our DFT code's without it, plus the changes that VASP finds in r²SCAN, since our DFT code can't add it with our PAW files that hold 4f electrons in the core."], "values": {"mean_charges_e": {"Pr": 1.63, "Au": -1.0, "In": 0.36}, "mean_basin_volumes_Å3": {"Pr": 19.0, "Au": 25.4, "In": 20.7}}, "structure": {"cell": {"a": 7.129}, "sites": [["Pr", "4a", 0, 0, 0], ["Au", "8c", 0.25, 0.25, 0.25], ["In", "4b", 0.5, 0.5, 0.5]], "relaxed_in": "r²SCAN", "starting_structure": "a measured one from the Crystallography Open Database"}, "ground_state": {"method": "r²SCAN", "program": "our DFT code", "energy_above_hull_meV_per_atom": 0, "magnetic_order_without_4f_moments": "none"}, "run_times": {"this_property": ["Our DFT code, r²SCAN single point with Bader charges (4 atoms, 13×13×13 k-mesh): 9 s on 4 vCPUs (AMD EPYC)."]}}